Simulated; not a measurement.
{"formula": "CuSn", "space_group": "P6_3/mmc", "property": "vacancy", "of": {"defect": "Sn vacancy", "charge": 0}, "method": {"name": "r²SCAN supercell, relaxed in a fixed cell", "program": "dft", "known_error": "In 25 pure metals the vacancy's energy was 0.3 eV from the measured one on average and up to 1.1 eV off; no alloy or metallic compound was checked, and of magnetic compounds only two oxides, whose O vacancies were 0.3 and 0.9 eV too high."}, "notes": ["It is in a supercell of 48 atoms that repeats every 9.7 Å.", "The values leave out spin–orbit coupling.", "The remaining notes are on the crystal's structure and ground state.", "r²SCAN puts grey tin, the reference for Sn, about 0.1 eV per atom too far below white tin, the metal (against the real difference in Mehl et al., arXiv:2010.07168). So a metal's formation energy can be about 0.1 eV too high for each Sn atom, as our fit to measured intermetallics also finds, with a wide scatter. That changes its energy above the hull only where elemental Sn is a competing phase."], "caution": "Some of these results are doubtful; see the notes after them.", "structure": {"cell": {"a": 4.135, "c": 5.021}, "sites": [["Cu", "2a", 0, 0, 0], ["Sn", "2c", "1/3", "2/3", 0.25]], "relaxed_in": "r²SCAN", "starting_structure": "a calculated one from the Materials Project"}, "values": {"formation_energy_with_its_atom_put_in_its_element_eV": 1.55, "the_same_with_no_atom_moved_eV": 1.67, "element_as": "grey Sn (space group Fd-3m)", "change_of_net_moment_muB": 0.0}, "ground_state": {"method": "r²SCAN", "program": "dft", "energy_above_hull_meV_per_atom": 11, "magnetic_order": "none"}, "notes_on_the_results": {"notes": ["Relaxing moves the nearest atoms: 6 Cu by under 0.01 Å on average.", "A learned potential (PET-OMat) gave DFT its first guess, and found no other low minimum by pushing the atoms around this vacancy.", "The crystal lies above a mixture that has elemental Sn, so Sn's chemical potential in it may be above the element's, which would raise the energy by as much."]}, "run_times": {"this_property": ["The learned potential PET-OMat, relaxations of a supercell with a vacancy (47 atoms, 1 defect position): 33 s on 16 vCPUs (AMD EPYC).", "r²SCAN relaxation in a fixed cell, 2 runs (3×3×3 k-mesh, 4 steps): 36 s (47 atoms) and 60 s (48 atoms) on 16 vCPUs (AMD EPYC).", "r²SCAN single point, 4 runs (47 atoms): from 27 s (3×3×3 k-mesh) to 2.2 min (160 k-points) on 16 vCPUs (AMD EPYC), summing to 4.6 min.", "r²SCAN single point, 2 runs (4 atoms): 7 s (324 k-points) and 22 s (1,920 k-points) on 4 vCPUs (AMD EPYC).", "Together these used 1.8 vCPU-hours.", "Its runs, timed or not, include those on the perfect crystal, but not any shared ones behind its element's energy."]}}